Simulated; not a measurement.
{"formula": "Ga2GeO4F2", "space_group": "Pnma", "property": "spin–orbit splittings at the band edges", "method": {"name": "r²SCAN with spin–orbit coupling", "program": "dft", "known_error": "In our tests on 11 semiconductors with no atom heavier than tellurium, r²SCAN's split-off energies were typically 5% under the measured ones (in Carrier and Wei, arXiv:cond-mat/0403409), while its gaps are usually too narrow, and its spin splittings have had only one test against measurement (Sakano et al., arXiv:1205.3005)."}, "notes": ["The bands, and so the gap, were made self-consistent with spin–orbit coupling, with no atom moved.", "The crystal has an inversion, which with time reversal keeps every level twofold, so no band's spins are split.", "The remaining notes are on the crystal's structure and ground state.", "The gap in r²SCAN is typically 20 to 30% too narrow, by our tests."], "structure": {"cell": {"a": 9.227, "b": 8.778, "c": 4.855}, "sites": [["Ga", "8d", 0.1292, 0.0833, 0.0976], ["Ge", "4c", 0.4383, 0.25, 0.898], ["O", "4c", 0.0289, 0.25, 0.2835], ["O", "4c", 0.2493, 0.25, 0.9553], ["O", "8d", 0.0084, 0.5866, 0.2131], ["F", "8d", 0.25, 0.5611, 0.9136]], "relaxed_in": "r²SCAN", "starting_structure": "a guess, made by putting other elements into another crystal's structure, and relaxing or resizing it with learned potentials"}, "values": {"r²SCAN_gap_without_the_coupling_eV": 3.83, "r²SCAN_gap_with_the_coupling_eV": 3.83, "valence_top_at": "Γ", "conduction_bottom_at": "Γ", "valence_spin_splitting_meV": 0, "valence_spin_splitting_coefficient_α_eV_Å": 0, "conduction_spin_splitting_meV": 0, "conduction_spin_splitting_coefficient_α_eV_Å": 0}, "ground_state": {"method": "r²SCAN", "program": "dft", "energy_above_hull_meV_per_atom": 0, "magnetic_order": "none"}, "notes_on_the_results": {"notes": ["Without the coupling, neither edge is a threefold level that lies clear of the other bands, so no split-off energy is given."]}, "run_times": {"this_property": ["r²SCAN+SOC single point with band energies (36 atoms, 24 k-points, with a search for the band edges over many further k-points): 25 s on 16 vCPUs (AMD EPYC)."]}}